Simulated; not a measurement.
{"step": "Mo(NH2)Br2* → Mo(HBr)(NH)Br*", "face": "β-Mo₂N(001)", "about": "Part of a network of reactions for the thermal atomic layer deposition of Mo2N on itself. The slab was cut from the crystal at rev-vdW-DF2's lattice (a = 4.244, c = 7.987 Å), and is 10.3 Å thick, with its lowest 67% of atoms held and Mo and N outermost. In rev-vdW-DF2 it had the lowest surface energy of 12 endings with the film's own formula, of 8 low-index faces that aren't polar, each in its smallest cell. In rev-vdW-DF2's tests of this slab with Cl, CO and an adatom, a finer k-mesh than the energies' moved an energy of adsorption by up to 0.03 eV (1.3%), a wider cell (where the site was the same) by 0.01 eV (0.4%), and more held layers by 0.01 eV (0.6%), where the percentages are of those energies' mean size. In rev-vdW-DF2 3.5% of the bulk crystal's phonon modes are imaginary, down to 125i cm⁻¹, so it may distort, though this slab didn't. By that functional's static energies this ending would take up more N wherever the film is stable, so a lone fragment here binds to a face that would probably be partly covered. Vibrations are taken on a rigid slab, so by the reduced mass the stretch of a bond to one of its N, other than H's, can be a quarter or more too low. The film is taken to be this form of the crystal, though it may grow in another, or be amorphous.", "method": "Plane-wave PAW DFT in our DFT code. rev-vdW-DF2 made the structures and vibrations, from starts that learned potentials proposed, and r²SCAN+rVV10, optB88-vdW and RPBE are single points on those structures. optB88-vdW is close kin to rev-vdW-DF2, so their agreement shows little, and RPBE has no dispersion, so it binds large fragments too weakly. A star marks what is adsorbed. Each fragment is alone in its cell on a clean face, where a film that grows is crowded and rough. Energies are electronic, with no zero-point energy unless they say so. The slab is Mo72N36, with its lowest 72 atoms held, in a cell of 1.08 nm² by 27.5 Å, with a dipole correction. Its k-mesh is 2×2 shifted for structures and 3×3 shifted for energies, which are extrapolated from a Gaussian smearing of 0.2 eV. Each energy had a search for lower electronic states. rev-vdW-DF2's also tested for a magnet, and the other methods have spin only where it found one. Wavenumbers are with the slab held still, so by the reduced mass the stretch of a bond to one of its atoms is too low, by up to about half where that atom is much the lighter. Reactants and products are each at their lowest found, and apart, from runs that aren't among those timed here. Atoms count as bonded within 1.22 times the sum of their covalent radii plus 0.1 Å, and hollows of different stacking aren't told apart.", "search": "The learned potential PET-MAD began 36 scans and 80 guesses with the bonds half made, and refined the lowest, which it also tried at 24 other places. Another learned potential climbed from 32 copies of the lowest tops. DFT tried 3 of the lowest paths, and a lower one may exist. Moves between sites and conformers are taken to be faster than the step. One calculator jumped between all these structures, which is the likely cause of any warning on its trajectory's energy.", "known_errors": ["Against 15 barriers of small molecules on Ru, Rh, Ir and NiAl, derived from measurements (three are those of functionals that match molecular beams, one of them RPBE), the mean absolute error was 0.41 eV (46% of the mean size) in rev-vdW-DF2, 0.50 (55%) in r²SCAN+rVV10, 0.35 (39%) in optB88-vdW and 0.16 (18%) in RPBE. On average rev-vdW-DF2 put the 7 from the gas 0.56 eV (77%) too low, the 5 splittings on the surface 0.29 eV (31%) too low and the 3 recombinations 0.28 eV (22%) too high. In rev-vdW-DF2, 29 differences between them of over 0.2 eV (0.87 on average) were 58% off, and 86% had the right sign. So rev-vdW-DF2 missed our pass mark (0.2 eV and 25%, with differences under 50% off and 85% right in sign). RPBE met it. Trends between faces are barely tested. No measured case had a halogen, a precursor or a large ligand, or was on Mo or a silicide.", "In all 26 whole reactions that were checked against tabulated enthalpies (of metal halides, carbonyls and RuO₄), all four methods put the way from the gaseous precursor to the film too far uphill, by a mean 1.6 to 1.9 eV a molecule (47% to 57% of the mean size). Their spread doesn't show this error, and how it's shared among the steps is unknown.", "A random 162 steps were searched again on PET-MAD alone, about three times as hard and from another seed. In rev-vdW-DF2 its top was over 0.1 eV lower (about 14% of a typical barrier) in 24, and that much higher in 11. Only 10 of the lower ones were converged saddles that lead to the products, and those were at most 0.5 eV lower.", "As a test of the program alone, VASP made r²SCAN+rVV10 single points on the same structures for 1099 steps of smaller fragments without spin. Its barriers differed from our DFT code's by a mean 0.004 eV (0.6% of their mean size), and by at most 0.03."], "outcome": "On the lowest proposed path DFT couldn't converge this step's saddle, so the barrier is only an estimate, which may be too high or too low. The top is no stationary point: DFT relaxed it with its reacting coordinates held where PET-MAD's path was highest, and with springs on any other bond within the adsorbate that was about to part. ", "reaction_energy_eV": {"rev-vdW-DF2": 1.73, "r²SCAN+rVV10": 1.99, "optB88-vdW": 1.82, "RPBE": 1.37, "range": "0.62 eV, 36% of their mean size (0.26 eV without RPBE)", "signs": "agree"}, "in_rev-vdW-DF2": {"apart": {"Mo(NH2)Br2*": "Mo to 3 Mo and 1 N; Br to 2 Mo; Br to 1 Mo; N to 1 Mo", "Mo(HBr)(NH)Br*": "Mo to 4 Mo; Br to 1 Mo; N to 1 Mo"}, "at_the_top": {"bonds_to_the_slab_Å": {"Mo1–N(s)": [2.11], "Mo1–Mo(s)": [2.25, 2.61, 3.36], "Br2–Mo(s)": [2.71], "N4–Mo(s)": [2.08, 2.27]}, "own_bonds_Å": {"Mo1–Br2": 2.67, "Mo1–Br3": 2.74, "Mo1–N4": 2.11, "Br3–H5": 1.45, "N4–H6": 1.03}, "bader_charge_e": -0.58, "bader_charges_e": {"Mo1": 0.89, "Br2": -0.57, "Br3": -0.12, "N4": -1.23, "H5": 0.12, "H6": 0.33}, "work_function_eV": {"clean": 4.15, "with_it": 3.96}, "d_band_centre_of_the_bonded_atoms_when_clean_eV": -0.3, "largest_move_of_a_slab_atom_Å": 0.28, "wavenumbers_cm-1": "293i 8i 34 49 90 100 130 177 185 246 276 288 444 521 652 836 2220 3270"}}, "doubts": ["Some of these results are doubtful; see the notes after them."], "notes_on_the_results": {"doubts": ["Mo(HBr)(NH)Br* had the program's warning on its electronic state: density in vacuum."]}, "run_times": ["a search for a fragment's poses with the learned potential PET-MAD (114 atoms): 527 s on 16 vCPUs (AMD EPYC).", "a search for a step's saddles with the learned potential PET-MAD (114 atoms): 5,465 s on 16 vCPUs (AMD EPYC).", "rev-vdW-DF2 search for a saddle and its ends in our DFT code, with the learned potential PET-MAD choosing the steps, 2 runs (114 atoms): 1,200 to 2,652 s each on 16 vCPUs (AMD EPYC).", "rev-vdW-DF2 relaxation of a slab in our DFT code (108 atoms): 56 s on 16 vCPUs (AMD EPYC).", "rev-vdW-DF2 single point on a slab in our DFT code, with a search for lower electronic states, 3 runs (108 to 114 atoms): 31 to 1,487 s each on 16 vCPUs (AMD EPYC, Intel Xeon).", "r²SCAN+rVV10 single point on a slab in our DFT code, with a search for lower electronic states, 2 runs (108 to 114 atoms): 227 to 338 s each on 16 vCPUs (AMD EPYC).", "optB88-vdW single point on a slab in our DFT code, with a search for lower electronic states, 2 runs (108 to 114 atoms): 62 to 95 s each on 16 vCPUs (AMD EPYC, Intel Xeon).", "RPBE single point on a slab in our DFT code, with a search for lower electronic states, 2 runs (108 to 114 atoms): 53 to 122 s each on 16 vCPUs (AMD EPYC, Intel Xeon).", "searches for saddles and their ends with a learned potential, and not DFT (114 atoms): 39 s on one shared H100.", "rev-vdW-DF2 force constants of an adsorbate by finite differences in our DFT code (114 atoms): 2,336 s on 16 vCPUs (Intel Xeon)."]}